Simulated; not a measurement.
{"formula": "Ta2FeCo", "space_group": "Amm2", "property": "electric field gradients and quadrupole couplings", "method": {"name": "r²SCAN", "program": "dft", "known_error": "In our tests on 74 crystals, none a known magnet or with a U, 83 quadrupole couplings lay typically 10% from the measured ones, but small ones can be far off, and in four salts with nearly degenerate d orbitals Fe's Mössbauer splittings were mostly 1.6 to 3 times too large."}, "notes": ["The gradients are for atoms at rest. Vzz is the tensor's principal value of largest size. A coupling is the size of eQVzz/h, for the isotope's tabulated quadrupole moment Q (Stone, IAEA, INDC(NDS)-0833, 2021). A site's number counts its element's sites in the structure's order.", "Spin–orbit coupling is left out, which can move the gradients at and beside Ta. In our tests it moved some heavy elements' by next to nothing, and Bi's in Bi₂Se₃ by over half.", "The gradients are those of the magnetic state, whose order, uneven filling of the orbitals or slight distortion can give a site a gradient or an asymmetry that the structure's symmetry forbids. Where it makes a site's atoms differ, the largest is given. An NQR line leaves out the hyperfine field of that order, which would split it.", "The remaining notes are on the crystal's structure and ground state.", "r²SCAN puts the magnetic metals Cr, Fe and Co too low in energy beside many of their compounds, so one that has been made can seem unstable, most of all where that element is among its competing phases.", "r²SCAN can give a metal moments that are too large, or that the real one lacks, and can choose the wrong order."], "caution": "Some of these results are doubtful; see the notes after them.", "values": {"sites": {"Ta1": {"Vzz_1e21_V_per_m2": -5.31, "asymmetry": 0.37, "isotope": "181Ta", "quadrupole_coupling_size_MHz": 407, "highest_NQR_line_MHz": 86.0}, "Ta2": {"Vzz_1e21_V_per_m2": 3.56, "asymmetry": 0.7, "isotope": "181Ta", "quadrupole_coupling_size_MHz": 273, "highest_NQR_line_MHz": 55.4}, "Fe": {"Vzz_1e21_V_per_m2": 4.56, "asymmetry": 0.89}, "Co": {"Vzz_1e21_V_per_m2": 6.47, "asymmetry": 0.75, "Vzz_axis": "along b", "isotope": "59Co", "quadrupole_coupling_size_MHz": 65.7, "highest_NQR_line_MHz": 13.2}}}, "structure": {"cell": {"a": 3.998, "b": 2.983, "c": 9.481}, "sites": [["Ta", "2a", 0, 0, 0], ["Ta", "2b", 0.5, 0, 0.2834], ["Fe", "2a", 0, 0, 0.7331], ["Co", "2b", 0.5, 0, 0.5528]], "relaxed_in": "r²SCAN", "starting_structure": "a calculated one from the Alexandria database"}, "ground_state": {"method": "r²SCAN", "program": "dft", "energy_above_hull_meV_per_atom": 149, "magnetic_order": "ferrimagnetic", "kind_of_order_is_decided_in_this_method": false}, "notes_on_the_results": {"notes": ["By Löwdin's projections, Co's d orbitals hold 7.86 electrons, and dxy + dx²−y² − (dxz + dyz)/2 − dz² is +0.04, with z along the axis of Vzz. These counts move charge from anions to cations, so they compare only between sites with like neighbours, and to about 0.03 electron. A positive imbalance makes Vzz more positive, but uneven p orbitals, which aren't counted, often outweigh it.", "At Ta1, Ta2 and Fe, a coarser mesh of k-points may change the gradient by up to a quarter, or by 0.04 × 10²¹ V/m² where it is small.", "Where the asymmetry is near 1, Vzz's sign and axis say little."]}, "run_times": {"this_property": ["r²SCAN single point with electric field gradients, 2 runs (4 atoms, spin-polarised): 2.3 min (6,804 k-points) and 4.5 min (18,468 k-points) on 16 vCPUs (AMD EPYC).", "r²SCAN single point (4 atoms, 3,600 k-points, spin-polarised): 75 s on 16 vCPUs (AMD EPYC).", "Together these used 2.1 vCPU-hours."]}}